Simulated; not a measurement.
{"subject": "Diffusion of one Cu adatom at a close-packed step of Cu(100)", "series": ["Adatoms at a close-packed step of Cu(100), in which the adatom changes", "Cu adatoms at a close-packed step of metals' fcc (100) faces, in which the substrate's metal changes", "Metals' own adatoms at a close-packed step of metals' fcc (100) faces, in which the metal changes"], "substrate": "The cell has Cu₈₀ and one adatom, in 10.07 × 11.54 Å at 84°, and is 22.9 Å high. It was cut from the fcc crystal (a = 3.561 Å in r²SCAN+rVV10), with close-packed rows along x, and its lowest 40 atoms are held. The slab is the vicinal (9 1 1) face, whose straight steps have no kinks and lie only four or five rows apart. The clean slab was relaxed in each semilocal method, also from one random shake, which found nothing lower by over 0.02 eV. No other reconstruction was tried, whatever the real face does.", "method": {"r²SCAN+rVV10": "Plane-wave PAW in the DFT code, with a cutoff of 450 eV (the middle of a smooth one), 3 × 3 k-points centred on Γ, Gaussian smearing of 0.15 eV extrapolated to zero, and a dipole correction. Sites and saddles were run without spin, unless a test of each found a lower magnetic state. Each site and saddle is converged to 0.03 eV/Å on DFT's own forces, and each saddle's DFT curvature along its path is negative or nearly zero, unless a doubt says otherwise. Forces had an SCF tolerance of 1e-6 eV an atom, which is looser than the default. Each energy had the default, and the program's search for lower electronic states.", "PBEsol": "Converged in the same way at its own lattice constant (+0.1%), with a cutoff of 420 eV. Its points began at r²SCAN+rVV10's, and it had no search of its own for other sites or paths.", "RPBE": "Converged in the same way at its own lattice constant (+3.2%), with a cutoff of 420 eV. Its points began at r²SCAN+rVV10's, and it had no search of its own for other sites or paths.", "search": "The learned potential PET-MAD-S v1.6.0, corrected to this case's 21 r²SCAN+rVV10 points, proposed the structures. From 19 unlike places it found 4 sites and traced 6 paths between sites, and 1 exchange with one surface atom, of which DFT followed the lowest if it came within about 0.6 eV of the hops. Every energy here is DFT's, but which sites a saddle joins, and the stability of each point in other directions, rest on that corrected potential.", "left_out": "The energies have no zero-point or thermal part, and no spin–orbit coupling. The cell is neutral, and the surface has no defects but those named."}, "known_errors": ["Against 5 measured barriers along steps, r²SCAN+rVV10's median error is 35% (0.27 eV), and against 10 measured Ehrlich–Schwoebel barriers it is 0.15 eV (120% of their mean size), with 0.68 eV the worst. PBEsol's are 39% and 136%, and RPBE's 30% and 98%. Always guessing the median measured value would err by 18% and 0.05 eV (44%), so both miss our marks. It was noticed afterwards that one measured descent probably counts from a trap at the step's brink. Counted so, r²SCAN+rVV10's median error falls to 0.10 eV (85%), which still misses. Real steps have kinks, at which descent can be easier. On flat faces, mostly of metals, r²SCAN+rVV10's barriers have a median error of 26% against 87 measurements, which misses our mark of 20%.", "Against 26 measured adsorption energies of metal atoms, nearly all on metals, r²SCAN+rVV10's median error is 26% (0.53 eV; always guessing the measured median gives 15%), and it binds too strongly in 21. That misses our mark of 10%.", "A harder search from other starts, begun on another potential, was made for 7 random cases of this sort (1 slower one had not ended, and may do worse). It changed none of 27 barriers by over 0.03 eV, and 1 more had a value in only one of the searches. Rearranged structures are only met by chance, and it met one over 0.1 eV below the usual search's lowest in none of those cases.", "In 4 random cases at steps, one more layer with a finer k-mesh and more vacuum changed barriers by a mean of 0.02 eV (4% of their mean size) and at most 0.05 eV, and adsorption energies by a mean of 0.01 eV (1% or less of their mean size) and at most 0.01 eV. It changed one case's Ehrlich–Schwoebel barriers by more, from +0.09 to -0.06 eV by a hop, and from -0.07 to -0.16 by exchange. Wider terraces weren't tried. "], "meanings": "An adsorption energy is from the clean slab and the free atom, and is negative where the atom binds. The terrace's hop runs along the step, between the first and second rows behind the edge's own. A barrier for descending counts from the lowest site at the brink, or from the terrace's if the brink has none. An Ehrlich–Schwoebel barrier is the descent's saddle less that of the terrace's hop. In an exchange the adatom takes the place of an atom of the edge, and pushes it out to the step's foot. Exchange on the terrace and along the foot isn't covered, though on some (100) faces it is the terrace's easier move.", "energies_eV": {"barrier for hopping on the terrace": {"r²SCAN+rVV10": 0.618, "PBEsol": 0.625, "RPBE": 0.503}, "barrier for hopping along the step's foot": {"r²SCAN+rVV10": 0.391, "PBEsol": 0.389, "RPBE": 0.313}, "barrier for descending by a hop": {"r²SCAN+rVV10": 0.899, "PBEsol": 0.9, "RPBE": 0.684}, "Ehrlich–Schwoebel barrier, by a hop": {"r²SCAN+rVV10": 0.343, "PBEsol": 0.324, "RPBE": 0.222}, "barrier for descending by exchange": {"r²SCAN+rVV10": 0.608, "PBEsol": 0.63, "RPBE": 0.552}, "Ehrlich–Schwoebel barrier, by exchange": {"r²SCAN+rVV10": 0.052, "PBEsol": 0.054, "RPBE": 0.09}, "energy at the step's foot, from the terrace": {"r²SCAN+rVV10": -0.466, "PBEsol": -0.446, "RPBE": -0.321}, "adsorption energy at the step's foot": {"r²SCAN+rVV10": -3.867, "PBEsol": -3.801, "RPBE": -2.821}}, "agreement_between_methods": ["The barrier for hopping along the step's foot spans 0.078 eV among these 3 methods, or 21% of their mean size.", "The adsorption energy at the step's foot spans 1.046 eV among these 3 methods, or 30% of their mean size.", "Of descent by a hop and descent by exchange, descent by exchange is lower in r²SCAN+rVV10, PBEsol and RPBE.", "They agree on the sign of each energy that more than one of them gives."], "rates_per_second": {"about": "At 25, 100, 250 and 400 °C, for crossing one copy of that saddle from the site that its barrier counts from, by transition-state theory with no tunnelling or recrossing. Every method takes r²SCAN+rVV10's prefactors, which treat the adatom alone, on a held slab, as a quantum harmonic oscillator. The prefactors haven't been checked against measurements, and an error of 0.1 eV in a barrier changes a rate 49-fold at 25 °C and 5.6-fold at 400 °C.", "hopping on the terrace": {"prefactor": "3.7e12, 3.7e12, 3.7e12, 3.6e12 (from vibrations of 3.8, 3.8 and 5.1 THz at the site, and 3.6 and 5.7 THz across the saddle)", "r²SCAN+rVV10": "1.3e2, 1.6e4, 4.1e6, 8.6e7", "PBEsol": "1.0e2, 1.3e4, 3.5e6, 7.6e7", "RPBE": "1.2e4, 5.9e5, 5.2e7, 6.3e8", "fastest_over_slowest": "1.2e2, 44, 15, 8.2"}, "hopping along the step's foot": {"prefactor": "4.0e12, 4.0e12, 3.9e12, 3.9e12 (from vibrations of 3.6, 4.3 and 5.2 THz at the site, and 3.5 and 5.8 THz across the saddle)", "r²SCAN+rVV10": "9.8e5, 2.1e7, 6.7e8, 4.6e9", "PBEsol": "1.1e6, 2.2e7, 7.0e8, 4.8e9", "RPBE": "2.0e7, 2.3e8, 3.8e9, 1.8e10", "fastest_over_slowest": "21, 11, 5.6, 3.8"}, "descending by a hop": {"prefactor": "4.0e12, 3.9e12, 3.9e12, 3.9e12 (from vibrations of 3.8, 3.9 and 5.2 THz at the site, and 3.5 and 5.6 THz across the saddle)", "r²SCAN+rVV10": "2.5e-3, 2.8e0, 8.6e3, 7.3e5", "PBEsol": "2.4e-3, 2.8e0, 8.4e3, 7.1e5", "RPBE": "1.1e1, 2.3e3, 1.0e6, 3.0e7", "fastest_over_slowest": "4.5e3, 8.3e2, 1.2e2, 41"}, "descending by exchange": {"prefactor": "3.7e12, 3.7e12, 3.7e12, 3.6e12 (assumed to be that for hopping on the terrace, so these rates may be tenfold off or more)", "r²SCAN+rVV10": "1.9e2, 2.3e4, 5.1e6, 1.0e8", "PBEsol": "8.3e1, 1.1e4, 3.1e6, 7.0e7", "RPBE": "1.7e3, 1.3e5, 1.8e7, 2.7e8", "fastest_over_slowest": "21, 11, 5.6, 3.8"}}, "sites_and_saddles_in_r²SCAN+rVV10": {"terrace site": {"nearest_neighbours_A": "3 Cu at 2.38, 1 Cu at 2.39", "distance_beyond_the_edge's_row_A": -3.74, "height_over_the_edge's_row_A": 1.64, "most_displaced_atom_of_the_slab": "Cu, by 0.05 Å", "adatom's_Bader_charge_e": -0.03, "adatom's_Hirshfeld_moment_muB": 0.0, "change_in_the_work_function_eV": -0.13, "atoms_around_the_adatom_A": "Cu 0.00 0.00 0.00; Cu 1.28 -1.02 -1.73; Cu -1.28 -1.02 -1.73; Cu 1.28 1.49 -1.35; Cu -1.28 1.49 -1.35; Cu 0.00 0.52 -3.29; Cu 0.00 -1.97 -3.66; Cu 2.51 0.52 -3.28; Cu -2.52 0.52 -3.28; Cu 0.00 3.01 -2.90"}, "saddle on the terrace": {"energy_over_the_terrace_site_eV": 0.618, "nearest_neighbours_A": "1 Cu at 2.28, 1 Cu at 2.29", "distance_beyond_the_edge's_row_A": -3.73, "height_over_the_edge's_row_A": 1.89, "most_displaced_atom_of_the_slab": "Cu, by 0.06 Å", "adatom's_Bader_charge_e": 0.01, "adatom's_Hirshfeld_moment_muB": 0.0, "change_in_the_work_function_eV": -0.2, "adatom's_rough_share_of_the_motion_along_the_path": 0.94, "atoms_around_the_adatom_A": "Cu 0.00 0.00 0.00; Cu 0.00 -1.00 -2.05; Cu 0.00 1.56 -1.67; Cu 2.49 1.50 -1.58; Cu -2.49 1.50 -1.58; Cu -2.49 -0.96 -1.96; Cu 2.49 -0.96 -1.96; Cu 1.27 0.56 -3.55; Cu -1.27 0.56 -3.55; Cu 0.00 -3.44 -2.38"}, "site at the brink": {"energy_over_the_terrace_site_eV": 0.061, "nearest_neighbours_A": "2 Cu at 2.37, 2 Cu at 2.39", "distance_beyond_the_edge's_row_A": -1.23, "height_over_the_edge's_row_A": 1.61, "most_displaced_atom_of_the_slab": "Cu, by 0.05 Å", "adatom's_Bader_charge_e": -0.03, "adatom's_Hirshfeld_moment_muB": 0.0, "change_in_the_work_function_eV": -0.14, "atoms_around_the_adatom_A": "Cu 0.00 0.00 0.00; Cu -1.28 -1.03 -1.71; Cu 1.29 -1.03 -1.71; Cu 1.28 1.48 -1.37; Cu -1.28 1.48 -1.37; Cu 0.00 0.53 -3.26; Cu 0.00 -1.96 -3.64; Cu 0.00 3.05 -2.80; Cu -2.52 0.53 -3.25; Cu 2.52 0.53 -3.25"}, "saddle of the descent by a hop": {"energy_over_the_terrace_site_eV": 0.961, "nearest_neighbours_A": "2 Cu at 2.29", "distance_beyond_the_edge's_row_A": 0.57, "height_over_the_edge's_row_A": 1.8, "most_displaced_atom_of_the_slab": "Cu, by 0.03 Å", "adatom's_Bader_charge_e": 0.0, "adatom's_Hirshfeld_moment_muB": 0.0, "change_in_the_work_function_eV": -0.24, "adatom's_rough_share_of_the_motion_along_the_path": 0.97, "atoms_around_the_adatom_A": "Cu 0.00 0.00 0.00; Cu -1.29 -0.29 -1.87; Cu 1.29 -0.29 -1.87; Cu 0.00 1.32 -3.25; Cu 1.26 -2.75 -2.20; Cu -1.26 -2.75 -2.20; Cu 0.00 -1.22 -3.75"}, "saddle of the descent by exchange": {"energy_over_the_terrace_site_eV": 0.67, "nearest_neighbours_A": "1 Cu at 2.26, 1 Cu at 2.30, 1 Cu at 2.33, 1 Cu at 2.48, 1 Cu at 2.63", "distance_beyond_the_edge's_row_A": -0.91, "height_over_the_edge's_row_A": 1.01, "most_displaced_atom_of_the_slab": "Cu, by 1.11 Å, with its neighbours 1 Cu at 2.30, 1 Cu at 2.32, 1 Cu at 2.35, 1 Cu at 2.58 Å", "adatom's_Bader_charge_e": -0.04, "adatom's_Hirshfeld_moment_muB": 0.0, "change_in_the_work_function_eV": -0.03, "adatom's_rough_share_of_the_motion_along_the_path": 0.46, "atoms_around_the_adatom_A": "Cu 0.00 0.00 0.00; Cu -0.88 -1.70 -1.21; Cu -0.80 2.10 -0.49; Cu 1.83 1.19 -0.83; Cu 1.71 -1.40 -1.12; Cu 0.46 0.11 -2.59; Cu -1.98 0.10 -2.66; Cu -3.17 1.12 -0.83; Cu 0.54 2.63 -2.34; Cu -3.32 -1.39 -1.19; Cu 0.49 -2.39 -3.10; Cu 3.01 0.13 -2.69; Cu -2.04 2.66 -2.37"}, "site at the step's foot": {"energy_over_the_terrace_site_eV": -0.466, "nearest_neighbours_A": "2 Cu at 2.38, 1 Cu at 2.44, 1 Cu at 2.45, 1 Cu at 2.48", "distance_beyond_the_edge's_row_A": 2.5, "height_over_the_edge's_row_A": -0.06, "most_displaced_atom_of_the_slab": "Cu, by 0.06 Å", "adatom's_Bader_charge_e": 0.0, "adatom's_Hirshfeld_moment_muB": 0.0, "change_in_the_work_function_eV": -0.07, "atoms_around_the_adatom_A": "Cu 0.00 0.00 0.00; Cu 1.30 -0.91 -1.77; Cu -1.30 -0.91 -1.76; Cu 1.26 1.58 -1.37; Cu -1.27 1.58 -1.37; Cu 0.00 -2.46 -0.32; Cu 0.00 0.59 -3.34; Cu 2.51 -2.47 -0.32; Cu -2.52 -2.47 -0.32; Cu 0.00 -1.89 -3.74"}, "saddle along the step's foot": {"energy_over_the_terrace_site_eV": -0.075, "nearest_neighbours_A": "1 Cu at 2.26, 1 Cu at 2.47, 1 Cu at 2.51, 1 Cu at 2.52", "distance_beyond_the_edge's_row_A": 2.24, "height_over_the_edge's_row_A": 0.25, "most_displaced_atom_of_the_slab": "Cu, by 0.18 Å", "adatom's_Bader_charge_e": 0.02, "adatom's_Hirshfeld_moment_muB": 0.0, "change_in_the_work_function_eV": -0.09, "adatom's_rough_share_of_the_motion_along_the_path": 0.9, "atoms_around_the_adatom_A": "Cu 0.00 0.00 0.00; Cu -0.01 -0.63 -2.17; Cu -0.01 1.85 -1.64; Cu 1.23 -2.11 -0.56; Cu -1.25 -2.11 -0.57; Cu 2.51 -0.56 -1.98; Cu -2.53 -0.56 -1.98; Cu 2.49 1.90 -1.65; Cu -2.52 1.89 -1.65; Cu 1.26 0.91 -3.62; Cu -1.28 0.91 -3.62; Cu -0.01 -3.12 -2.46"}}, "clean_surface": {"work_function_eV": {"r²SCAN+rVV10": 4.56, "PBEsol": 4.6, "RPBE": 4.28}}, "free_atom": {"moment_muB": {"r²SCAN+rVV10": 1.0, "PBEsol": 1.0, "RPBE": 1.0}}, "run_times": ["r²SCAN+rVV10 relaxation of a bulk metal in the DFT code (1 atoms): 8 s on 8 vCPUs (AMD EPYC).", "r²SCAN+rVV10 relaxation of a clean slab (80 atoms): 394 s on 16 vCPUs (AMD EPYC).", "search for sites and paths on the learned potential PET-MAD-S v1.6.0 (81 atoms): 357 s on 8 vCPUs (AMD EPYC).", "r²SCAN+rVV10 single points that steer the search in the DFT code, 3 runs (81 atoms): 64 to 130 s each on 16 vCPUs (AMD EPYC).", "search for sites and paths on the learned potential PET-MAD-S v1.6.0, corrected to the DFT points so far, 5 runs (81 atoms): 130 to 488 s each on 8 vCPUs (AMD EPYC, Intel Xeon).", "r²SCAN+rVV10 points that settle a minimum, and its search for lower states, in the DFT code, 3 runs (81 atoms): 359 to 386 s each on 16 vCPUs (AMD EPYC).", "r²SCAN+rVV10 points that settle a saddle, and its search for lower states, in the DFT code, 4 runs (81 atoms): 415 to 454 s each on 16 vCPUs (AMD EPYC).", "r²SCAN+rVV10 single point of a clean slab, with the search for lower states, in the DFT code (80 atoms): 399 s on 16 vCPUs (AMD EPYC).", "r²SCAN+rVV10 states of a free atom in the DFT code (1 atoms): 31 s on 8 vCPUs (AMD EPYC).", "r²SCAN+rVV10 single points for the adatom's vibrations in the DFT code, 6 runs (81 atoms): 182 to 238 s each on 16 vCPUs (AMD EPYC).", "PBEsol relaxation of a bulk metal in the DFT code (1 atoms): 7 s on 8 vCPUs (AMD EPYC).", "PBEsol relaxation of a clean slab, 2 runs (80 atoms): 33 to 232 s each on 16 vCPUs (AMD EPYC).", "PBEsol single point of a clean slab, with the search for lower states, in the DFT code (80 atoms): 256 s on 16 vCPUs (AMD EPYC).", "PBEsol states of a free atom in the DFT code (1 atoms): 11 s on 8 vCPUs (AMD EPYC).", "PBEsol points that settle a minimum, and its search for lower states, in the DFT code, 3 runs (81 atoms): 197 to 219 s each on 16 vCPUs (AMD EPYC).", "PBEsol points that settle a saddle, and its search for lower states, in the DFT code, 4 runs (81 atoms): 221 to 312 s each on 16 vCPUs (AMD EPYC).", "RPBE relaxation of a bulk metal in the DFT code (1 atoms): 6 s on 8 vCPUs (AMD EPYC).", "RPBE relaxation of a clean slab, 2 runs (80 atoms): 34 to 230 s each on 16 vCPUs (AMD EPYC).", "RPBE single point of a clean slab, with the search for lower states, in the DFT code (80 atoms): 323 s on 16 vCPUs (AMD EPYC).", "RPBE states of a free atom in the DFT code (1 atoms): 11 s on 8 vCPUs (AMD EPYC).", "RPBE points that settle a minimum, and its search for lower states, in the DFT code, 3 runs (81 atoms): 214 to 350 s each on 16 vCPUs (AMD EPYC).", "RPBE points that settle a saddle, and its search for lower states, in the DFT code, 4 runs (81 atoms): 270 to 389 s each on 16 vCPUs (AMD EPYC)."]}